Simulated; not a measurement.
{"formula": "Ta2Ge", "space_group": "Pnma", "property": "surface energy and work function", "of": {"face": "(1 0 0)", "terminations": ["Ta, with Ta at 0.60 Å beneath it as cut", "Ta, with 2 Ge at 0.75 Å beneath it as cut"]}, "method": {"name": "r²SCAN on a slab", "program": "dft", "known_error": "In our r²SCAN tests, work functions were 0.2 eV too low on average and up to 0.7 (37 faces of 16 crystals), and five elements' mean surface energies within 21% of measurement; compounds' are untested."}, "notes": ["The surface stress is rough: in our test on one face of a metal, it went from 0.8 to 1.9 N/m with the mesh and the thickness.", "The cut breaks 26.9 Ta–Ta (2.80 to 3.39 Å) and 23.5 Ta–Ge (2.67 to 2.97 Å) bonds per nm², for the two new faces together.", "The slab's two sides differ, so its energy and stress are their means, and any pair of numbers is in the order of the terminations.", "The slab is bare and stoichiometric. A learned potential (PET-OMat) chose its cut and starting positions, from which r²SCAN relaxed it, with its middle held. A reconstruction may have been missed, and no other thickness was tried.", "The values leave out spin–orbit coupling."], "structure": {"cell": {"a": 6.804, "b": 3.522, "c": 8.443}, "sites": [["Ta", "4c", 0.0444, 0.25, 0.169], ["Ta", "4c", 0.1393, 0.25, 0.563], ["Ge", "4c", 0.2493, 0.25, 0.8584]], "relaxed_in": "r²SCAN", "starting_structure": "a calculated one from the Open Quantum Materials Database", "slab": {"atoms": 24, "thickness_A": 13.6, "surface_cell": {"a": 3.52, "b": 8.44, "gamma": 90.0}}}, "values": {"mean_surface_energy_J_per_m2": 2.75, "work_function_eV": [4.34, 3.69], "mean_tensile_surface_stress_averaged_over_directions_N_per_m": 2.1, "outer_atoms_move_out_from_slab_middle_A": [{"Ta": -0.29}, {"Ta": -0.21}]}, "ground_state": {"method": "r²SCAN", "program": "dft", "energy_above_hull_meV_per_atom": 6, "magnetic_order": "none"}, "notes_on_the_results": {"notes": ["Another cut of this face gives 2.57 J/m²."]}, "run_times": {"this_property": ["The learned potential PET-OMat, first guess at the structure, which DFT may not use (12 atoms): 12 s on 4 vCPUs (AMD EPYC).", "The learned potential PET-OMat, screening and relaxations of candidate slabs, 3 runs (at most 112 atoms): from 42 s (1 face) to 3.4 min (14 faces) on 16 vCPUs (AMD EPYC), summing to 4.8 min.", "r²SCAN relaxation in a fixed cell, 3 runs (cell with vacuum): from 63 s (24 atoms, 55 k-points, 6 steps) to 2.1 min (48 atoms, 30 k-points, 7 steps) on 16 vCPUs, summing to 4.8 min.", "r²SCAN relaxation in a fixed cell (24 atoms, 66 k-points, cell with vacuum, 5 steps): 83 s on 4 vCPUs (AMD EPYC 9R45).", "r²SCAN single point (60 atoms, 42 k-points, cell with vacuum): 5 s on one H100 GPU.", "r²SCAN single point (24 atoms, 128 k-points, cell with vacuum): 90 s on 4 vCPUs (AMD EPYC 9R45).", "r²SCAN single point, 4 runs: from 25 s (12 atoms, 1,120 k-points) to 93 s (48 atoms, 56 k-points, cell with vacuum) on 16 vCPUs (AMD EPYC), summing to 3.3 min.", "r²SCAN single point, 2 runs (12 atoms): 40 s (1,024 k-points) and 77 s (1,134 k-points) on 4 vCPUs (Intel Xeon 6975P-C).", "Together these used 3.8 vCPU-hours and 5 s of an H100.", "These runs were for 4 cuts of its faces together."]}}